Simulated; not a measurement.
{"material": "amorphous In₄₅Sn₄₀W₁₅ oxide", "family": "amorphous oxide semiconductors", "design": {"base": "In", "second": "W", "second_percent": 15, "third": "Sn", "third_percent": 40, "fourth": null, "fourth_percent": 0}, "nominal_atomic_percent": {"In": 15.38, "O": 65.81, "Sn": 13.68, "W": 5.13}, "method": "One cell of this glass, which learned potentials quenched from the melt and DFT then relaxed. One cell's values scatter about the glass's. Springs kept the hot anions from pairing. So fast a quench leaves more disorder than a real glass has, and the composition may really crystallise or unmix. VASP then calculated the cells in r²SCAN+rVV10 at one k-point, without spin. A cell counts as relaxed if no force is over 0.15 eV/Å. A learned potential proposes how the ions follow a strain or a field, and directions in which it slides are pinned. That can leave one cell's modulus a fifth too high. The moduli are Voigt's averages, an upper bound. Neighbours are counted within 1.32 times the cation's usual distance to its three nearest anions, and their means are over the cations. The mean bond length averages each kind of bond's median. The formation energy is from the elements' crystals and molecules, whose runs had their own cutoff and k-meshes, with no correction. The electrons' responses are plain r²SCAN's. ε∞ is from our DFT code, by perturbation theory on a 3×3×3 mesh, with the cells as VASP had relaxed them. The ions' part of κ is VASP's, with Born charges from a finite field at one k-point. The spectrum is VASP's, of independent electrons on a 3×3×3 mesh, with the empty bands raised by HSE06's shift. Tauc's line is fitted where α is 30,000 to 200,000 per cm, and no gap is given where it ends well below the cells' lowest transitions. The index is at 633 nm, from our DFT code's ε∞, with that spectrum's dispersion.", "check_against_measurements": {"summary": "Against measurements on dense films and bulk glasses of oxides and oxynitrides, this method's mean error, and its root-mean-square error in a change, were: density 1% low and 5% (45 cases); Young's modulus 18% low and 21% (29 cases); index 1% high and 3% (34 cases); dielectric constant κ 3% low and 37% (76 cases); Tauc gap 13% low and 23% (31 cases, and 1 with no value). Over amorphous materials of all sorts, they were 1% high and 2% for 50 bond lengths, and 1% high and 13% for 53 coordination numbers. No formation energy or thermal conductivity was compared. Those cases had ε∞ from VASP's finite field at one k-point, so the index and κ with our DFT code's ε∞ haven't been compared with measurements.", "properties": {"density": {"bar": "met", "least_change_taken_as_resolved": "12%"}, "Young's modulus": {"bar": "missed, with an error in a change of 21% (23% among films), against a bar of 11% and 64% for predicting no change", "least_change_taken_as_resolved": "26%"}, "refractive index": {"bar": "missed, with an error in a change of 4.1% among films, against a bar of 3.5% and 19% for predicting no change", "least_change_taken_as_resolved": "7%"}, "dielectric constant κ": {"bar": "missed, with an error in a change of 37% (45% among films), against a bar of 15% and 90% for predicting no change", "least_change_taken_as_resolved": "57%"}, "mean bond length": {"bar": "missed, with an error in a change of 2.7% among films, against a bar of 2% and 22% for predicting no change", "least_change_taken_as_resolved": "4%"}, "mean coordination number": {"bar": "missed, with an error in a change of 13% (15% among films), against a bar of 10% and 69% for predicting no change", "least_change_taken_as_resolved": "17%"}}}, "atoms_in_the_cell": {"In": 16, "O": 67, "Sn": 14, "W": 5}, "density_g_per_cm3": 6.832, "youngs_modulus_gpa": 101.341, "mean_coordination": 5.743, "mean_bond_length_angstrom": 2.088, "formation_energy_ev_per_atom": -1.844, "static_dielectric_constant": 15.878, "refractive_index": 2.133, "tauc_gap_ev": 2.785, "bulk_modulus_gpa": 96.946, "shear_modulus_gpa": 38.22, "electronic_dielectric_constant": 4.331, "hse06_gap_between_levels_at_gamma_ev": 2.701, "failures": [], "structure_from_the_learned_potential": {"cubic_cell_side_angstrom": 11.038, "positions_angstrom": {"In": [[4.615, 5.027, 8.247], [9.67, 3.427, 1.594], [6.61, 8.581, 4.342], [6.038, 10.046, 0.797], [9.029, 10.444, 5.639], [1.301, 6.833, 1.599], [0.585, 10.459, 8.029], [3.724, 1.442, 1.616], [1.517, 0.655, 4.515], [1.081, 8.411, 4.865], [3.519, 3.206, 5.703], [1.101, 5.187, 6.911], [3.885, 6.086, 4.321], [4.476, 6.619, 0.657], [5.713, 7.743, 8.937], [4.054, 1.765, 9.179]], "O": [[9.796, 9.341, 7.499], [0.025, 6.825, 10.84], [2.659, 5.7, 0.343], [8.793, 6.278, 5.73], [7.525, 9.057, 6.12], [5.855, 1.08, 1.108], [10.939, 4.758, 4.867], [3.363, 7.249, 2.537], [7.64, 8.559, 8.939], [5.942, 1.053, 6.685], [0.765, 4.443, 1.646], [4.222, 10.967, 10.112], [4.723, 3.081, 2.367], [3.216, 7.963, 5.093], [10.483, 10.692, 2.153], [8.271, 3.098, 5.974], [9.601, 4.435, 10.58], [3.153, 5.22, 6.321], [6.847, 1.752, 3.701], [8.666, 2.468, 9.244], [5.644, 5.676, 2.07], [5.655, 8.777, 2.489], [8.376, 0.581, 7.397], [3.38, 0.577, 7.536], [9.504, 6.468, 8.544], [1.906, 9.881, 3.564], [4.904, 10.052, 4.675], [1.352, 2.669, 5.328], [1.693, 9.875, 6.352], [3.852, 7.02, 8.281], [0.653, 1.377, 8.409], [10.396, 2.679, 3.41], [2.222, 8.416, 0.54], [5.818, 6.655, 4.843], [3.617, 1.151, 5.059], [8.191, 7.491, 3.202], [3.618, 3.26, 7.882], [1.053, 4.36, 9.229], [8.17, 10.167, 3.729], [1.932, 1.802, 2.691], [0.868, 6.697, 3.643], [1.646, 11.036, 0.014], [10.464, 8.028, 1.955], [6.751, 6.585, 7.39], [6.292, 4.073, 7.29], [9.022, 1.543, 0.843], [5.436, 3.899, 4.801], [5.476, 5.86, 9.974], [8.158, 9.387, 1.155], [10.264, 10.448, 9.898], [3.247, 2.598, 10.94], [9.492, 5.453, 2.226], [0.244, 2.465, 11.018], [2.981, 4.326, 3.819], [3.77, 10.385, 1.522], [6.093, 2.367, 9.345], [10.574, 3.82, 7.245], [4.793, 8.581, 10.741], [2.231, 9.316, 8.976], [4.666, 9.402, 7.211], [7.566, 4.687, 3.79], [7.22, 11.02, 10.223], [7.419, 3.562, 1.464], [8.074, 6.731, 0.189], [1.108, 7.261, 6.818], [10.081, 8.631, 4.516], [10.575, 0.771, 5.465]], "Sn": [[3.749, 9.158, 3.183], [10.653, 2.904, 9.026], [8.512, 10.338, 8.928], [9.926, 6.432, 4.015], [6.948, 5.203, 5.741], [2.892, 8.277, 7.137], [7.251, 1.914, 10.955], [7.341, 2.368, 7.641], [1.214, 3.617, 3.446], [1.829, 3.959, 11.018], [10.762, 0.557, 0.41], [7.543, 5.941, 2.052], [10.201, 2.831, 5.484], [8.448, 7.655, 7.227]], "W": [[6.284, 3.27, 3.179], [9.533, 6.187, 10.31], [9.316, 9.302, 2.487], [2.891, 9.786, 10.66], [4.564, 0.022, 6.308]]}}, "structure_relaxed_by_dft": {"cubic_cell_side_angstrom": 11.009, "positions_angstrom": {"In": [[4.603, 5.004, 8.256], [9.634, 3.423, 1.586], [6.593, 8.562, 4.333], [6.04, 10.006, 0.801], [8.992, 10.427, 5.627], [1.291, 6.801, 1.594], [0.614, 10.45, 8.006], [3.706, 1.419, 1.605], [1.492, 0.64, 4.474], [1.075, 8.387, 4.857], [3.489, 3.187, 5.702], [1.104, 5.179, 6.966], [3.88, 6.05, 4.322], [4.476, 6.584, 0.675], [5.708, 7.732, 8.915], [4.029, 1.742, 9.155]], "O": [[9.794, 9.323, 7.48], [0.015, 6.813, 10.797], [2.657, 5.701, 0.296], [8.779, 6.273, 5.716], [7.497, 9.038, 6.121], [5.841, 1.061, 1.118], [10.898, 4.734, 4.838], [3.346, 7.202, 2.523], [7.65, 8.529, 8.944], [5.91, 1.061, 6.646], [0.777, 4.459, 1.639], [4.239, 10.933, 10.086], [4.689, 3.058, 2.374], [3.217, 7.933, 5.079], [10.481, 10.691, 2.199], [8.235, 3.105, 5.966], [9.58, 4.415, 10.536], [3.131, 5.21, 6.313], [6.836, 1.774, 3.698], [8.631, 2.455, 9.217], [5.629, 5.608, 2.085], [5.646, 8.696, 2.456], [8.334, 0.575, 7.384], [3.343, 0.589, 7.498], [9.494, 6.432, 8.495], [1.896, 9.839, 3.535], [4.893, 10.021, 4.642], [1.342, 2.648, 5.31], [1.715, 9.86, 6.321], [3.847, 6.992, 8.267], [0.659, 1.402, 8.361], [10.353, 2.661, 3.387], [2.169, 8.405, 0.545], [5.811, 6.642, 4.836], [3.594, 1.142, 5.008], [8.18, 7.48, 3.202], [3.588, 3.252, 7.875], [1.052, 4.368, 9.188], [8.115, 10.151, 3.721], [1.891, 1.785, 2.646], [0.861, 6.681, 3.643], [1.681, 0.029, 0.022], [10.448, 8.019, 1.943], [6.743, 6.567, 7.382], [6.266, 4.064, 7.288], [9.017, 1.535, 0.831], [5.416, 3.913, 4.79], [5.484, 5.852, 9.967], [8.153, 9.38, 1.157], [10.27, 10.44, 9.892], [3.26, 2.604, 10.914], [9.474, 5.45, 2.188], [0.27, 2.468, 10.983], [2.966, 4.303, 3.808], [3.768, 10.333, 1.527], [6.064, 2.356, 9.331], [10.523, 3.815, 7.223], [4.751, 8.556, 10.718], [2.236, 9.291, 8.954], [4.658, 9.382, 7.194], [7.571, 4.685, 3.781], [7.211, 10.987, 10.201], [7.389, 3.55, 1.442], [8.024, 6.709, 0.181], [1.101, 7.251, 6.811], [10.05, 8.646, 4.488], [10.538, 0.771, 5.447]], "Sn": [[3.738, 9.105, 3.174], [10.608, 2.908, 9.007], [8.522, 10.316, 8.922], [9.897, 6.394, 3.998], [6.94, 5.183, 5.735], [2.893, 8.249, 7.123], [7.23, 1.904, 10.936], [7.305, 2.358, 7.627], [1.201, 3.605, 3.431], [1.834, 3.953, 10.977], [10.778, 0.564, 0.445], [7.521, 5.945, 2.051], [10.162, 2.826, 5.462], [8.435, 7.645, 7.211]], "W": [[6.261, 3.286, 3.158], [9.492, 6.175, 10.269], [9.309, 9.291, 2.504], [2.909, 9.746, 10.644], [4.529, 0.023, 6.272]]}}, "run_times": ["r²SCAN response to a field in our DFT code, 4 runs (98 to 102 atoms): 31 to 36 s each on one H100."]}